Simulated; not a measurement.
{"formula": "RbKNpBr6", "space_group": "P-31c", "property": "relaxed structure and formation energy", "method": {"name": "r²SCAN+U (U = 1 eV on Np)", "program": "dft", "known_error": "On 18 oxides and halides of Np and Pu in our tests, each left out of the fit of its elements' energies, it missed measured formation enthalpies by 0.04 eV per atom on average, but, partly against estimated enthalpies, it put some halides 0.05 to 0.27 too low."}, "notes": ["A learned potential took the relaxation's first steps, and DFT finished it. No distortion of lower symmetry was looked for, except any that an order of spins or orbitals brings, so the crystal may be unstable against one.", "The values with spin–orbit coupling rest on a further run, with no atom moved and the spins started along c. All the others leave it out.", "The hull is built from a list of measured and predicted phases of these elements, in the same method. Most of those were relaxed by a learned potential and then loosely by DFT, which in a few left the potential's cell as it was.", "The energies of the metals with a U, and of O₂, F₂ and Cl₂, each have a shift that is fitted to measured formation enthalpies.", "In our tests on halides, partly against estimated enthalpies, the method favoured trivalent Np too much, by up to 0.25 eV per atom, which bears on the energy above the hull.", "The formation energy is relative to bcc Rb, bcc K, Np's fitted energy and solid Br₂.", "Our list of phases has no other structure of this formula, so none was compared.", "The moments on neptunium are the spins alone, without the orbital moment, which opposes the spin and is usually as large or larger. The real moments on neptunium, and their order, may be quite different, or they may vanish.", "Neptunium has no stable isotope, so this crystal is radioactive.", "The formation energy isn't corrected for spin–orbit coupling.", "In our tests on NpO₂ and PuO₂, the gap in r²SCAN+U was 0.9 to 1.4 eV too narrow (against the measured gaps in McCleskey et al., J. Appl. Phys. 113, 013515, 2013).", "With spin–orbit coupling a gap in r²SCAN+U is usually too narrow, so it needn't be nearer the real one than the gap without.", "r²SCAN+U can choose the wrong magnetic order, or give one to a crystal that really has none."], "caution": "Some of these results are doubtful; see the notes after them.", "structure": {"cell": {"a": 8.069, "c": 13.509}, "sites": [["Rb", "2b", 0, 0, 0], ["K", "2c", "1/3", "2/3", 0.25], ["Np", "2d", "2/3", "1/3", 0.25], ["Br", "12i", 0.048, 0.3895, 0.6315]], "relaxed_in": "r²SCAN+U (U = 1 eV on Np)", "before_relaxation": {"source": "a calculated one from the Alexandria database", "space_group": "P-31c", "cell": {"a": 8.134, "c": 13.866}, "sites": [["Rb", "2b", 0, 0, 0], ["K", "2c", "1/3", "2/3", 0.25], ["Np", "2d", "2/3", "1/3", 0.25], ["Br", "12i", 0.0508, 0.3906, 0.6341]]}}, "values": {"formation_energy_eV_per_atom": -1.828, "energy_above_hull_meV_per_atom": 29, "band_gap_eV": 2.09, "gap_is_direct": true, "least_direct_gap_eV": 2.09, "density_g_per_cm3": 3.67, "volume_Å3_per_atom": 42.32, "magnetic_order": "ferromagnetic", "kind_of_order_is_decided_in_this_method": false, "net_moment_μB_per_formula_unit": 3.0, "band_gap_with_spin_orbit_eV": 1.98, "dimensions_of_bonding": 3, "is_polar": false, "nearest_neighbours_Å": {"Np–Br": 2.78, "K–Br": 3.29, "Rb–Br": 3.46}, "neighbours": {"Rb": "6 Br at 3.46 Å [RbBr₆ octahedron, angles 84 to 96°]", "K": "6 Br at 3.29 Å [KBr₆ octahedron, angles 72 to 98°]", "Np": "6 Br at 2.78 Å [NpBr₆ octahedron]", "Br": "1 Np at 2.78 Å, 1 K at 3.29 Å and 1 Rb at 3.46 Å"}, "lowest_mixture_of_other_formulas": [{"formula": "K2NpBr6", "space_group": "P2_1/c", "share_of_atoms": 0.5, "formation_energy_eV_per_atom": -1.846, "structure_is_from": "Alexandria"}, {"formula": "Rb2NpBr6", "space_group": "P4/mnc", "share_of_atoms": 0.5, "formation_energy_eV_per_atom": -1.866, "structure_is_by_analogy": true}], "energy_above_that_mixture_meV_per_atom": 29}, "notes_on_the_results": {"notes": ["The magnetic order is undecided, since the lowest states are too close to rank with confidence. The spins lie 8.1 Å or more apart and hardly couple, so they would be paramagnetic at all but the lowest temperatures.", "The gap depends on the order: in r²SCAN+U and on the same k-points, another state, with opposed spins and no net moment, has a gap that is 0.12 eV wider.", "Occupations of the f shells' natural orbitals, out of 1 for each spin, with U = 1 eV on Np: Np, majority 1.00 × 3, 0.17, 0.16 × 2, 0.00 and minority 0.10, 0.09 × 2, 0.03 × 3, 0.00. These 5f orbitals are found without spin–orbit coupling, which would mix them, so the real states are combinations of them.", "The electrons with a U may settle in several states, and this is the lowest that a search found in this cell.", "The band gap is direct, at Γ. Both edges of the gap belong to the majority spin."]}, "run_times": {"relaxation_and_ground_state": ["The learned potential PET-OMat, first guess at the structure, which DFT may not use (18 atoms): 9 s on 4 vCPUs (Intel Xeon).", "r²SCAN+U single point, 10 runs (18 atoms): from 33 s (18 k-points, light settings) to 17 min (18 k-points, spin-polarised) on 4 vCPUs, summing to 29 min.", "r²SCAN+U single point, 4 runs (36 atoms, spin-polarised, light settings): from 20 s (9 k-points) to 91 s (16 k-points) on 16 vCPUs (Intel Xeon), summing to 3.6 min.", "r²SCAN+U search for the lowest filling of the orbitals, 2 runs (18 atoms, 2×2×2 k-mesh, spin-polarised, light settings): 51 to 55 s each on 4 vCPUs (Intel Xeon).", "r²SCAN+U relaxation, 3 runs (18 atoms, spin-polarised): from 47 s to 2.0 min (both of those: 75 k-points, 2 steps) on 16 vCPUs (Intel Xeon), summing to 4.8 min.", "r²SCAN+U single point with band energies, 3 runs (18 atoms, spin-polarised): from 23 s (12 k-points, bands at 14 k-points) to 40 s (75 k-points, bands at 32 k-points) on 16 vCPUs (Intel Xeon), summing to 99 s.", "r²SCAN+U+SOC single point with band energies, 2 runs (18 atoms, 12 k-points): 2.8 min (bands at 14 k-points) and 16 min (with a search for the band edges over many further k-points) on 16 vCPUs (Intel Xeon).", "Together these used 9.8 vCPU-hours."]}}